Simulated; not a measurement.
{"material": "amorphous SiO₂/largely crystalline HfO₂ with an oxide layer of 50% Ag and 50% Lu, at 10.9×10¹⁴ cations/cm²", "family": "thinner and thicker dipole layers between amorphous silica and largely crystalline hafnia", "design": {"dopant": "Lu", "codopant": "Ag", "share": 50, "cations": 12}, "added_cations_1e14_per_cm2": {"Ag": 5.44, "Lu": 5.44}, "method": "Learned potentials made this structure. NEP89 quenched the two films, and PET-MAD relaxed them, and then, with every mass set to 25 u, melted the middle of the stack at 5000 K, held it at 3200 K for 4.5 ps, cooled it to 1400 K in 9 ps and then to 100 K, and relaxed it. r²SCAN at 500 eV (PAW, Γ point, dipole correction) then relaxed it for up to 12 steps, towards 0.12 eV/Å. Atoms tagged 0 stayed where the potentials put them, and those tagged 2 moved as one body. The undoped stacks' and crystalline oxides' values were calculated beforehand in the DFT code, with the same PAW files. A threshold shift is the vacuum step of a blank, which is the same stack with a layer of HfO₂, less this stack's. The blank's layer has as many cations as this one. What HSE06 adds to the blank is taken from a blank with eight. No cell was tested for whether bonds still join the silica to the hafnia.", "check_against_measurements": "At this dose the method failed its check. With La, Al and Y, mean shifts from the blank were 0.37 V off, where predicting no shift gives 0.29, though the three came out in the measured order. From the stack with no layer, which wasn't the check's zero, they were 0.20 V off. The measured values were interpolated or scaled from other doses, and the other elements and quantities are unchecked at this one. No measured shift was compared for Ag. No measured shift was compared for Lu.", "limits": "There is no silicon channel, gate metal or fixed charge, and the layer was put at the interface by hand. The potentials have no explicit long-range electrostatics. PET-MAD's energies favour large dipoles more than r²SCAN's do, so it probably exaggerates differences between layers. The slab's free faces can set its gap. The melt's height is fixed by an assumed volume for each oxide, which the added thickness mostly repeats.", "note": "This is one small glass. Its step scatters from glass to glass by 0.6 to 1.2 V, depending on the layer, so only the mean of many is a prediction. A state's shares are as the DFT code divides it among the atoms, and another division would give other shares.", "zero_of_the_shifts": "The blank only adds HfO₂ to HfO₂, which should shift nothing, yet its vacuum step lies 0.41 ± 0.05 V from that of the stack with no layer, for an unknown cause. So the zero of these shifts is unsure by about that much, and those from the blank were mostly more negative than the measured ones.", "threshold_shift_of_all_cells_V": {"mean": -1.001, "standard_error": 0.092, "cells": 122, "mean_from_the_stack_with_no_layer": -0.573}, "r2SCAN": {"vacuum_step_hafnia_less_silica_eV": -1.589, "slab_gap_eV": 2.766, "highest_filled_state_shares": {"O": 0.38, "Si": 0.01, "Hf": 0.01, "Ag": 0.59, "Lu": 0.01}, "lowest_empty_state_shares": {"O": 0.48, "Si": 0.04, "Hf": 0.02, "Ag": 0.4, "Lu": 0.06}, "threshold_shift_V": 0.541, "largest_force_left_eV_per_angstrom": 0.085, "dopants": {"Ag": {"effective_coordination_number": 3.01, "oxygen_bond_angstrom": 2.242, "share_of_its_oxygens_on_Si": 0.69, "share_of_its_oxygens_on_Hf": 0.44}, "Lu": {"effective_coordination_number": 4.76, "oxygen_bond_angstrom": 2.167, "share_of_its_oxygens_on_Si": 0.58, "share_of_its_oxygens_on_Hf": 0.62}}, "Si_O_Si_bridges": 36, "oxygens_on_one_Si": 24, "O_O_bonds": 0}, "structure_from_the_learned_potentials": {"cell_angstrom": [10.5, 10.5, 30.0], "elements": "O O Si O O Si O O O O Si Si O Si O O Si Si Si O Si O O O Si Si O O O O Si Si O O O O Si O O O O O Si O Si Si O Si O O O O Si O O O O O O O O Si O Si Si Si O O Si O O O O O Hf O O O O O O Hf Hf Hf Hf O Hf Hf O O O O O O O Hf O Hf O O O O O O Hf O Hf Hf O O Hf O Hf O O O O O Hf Hf Hf O O Hf O O O Hf O O O Hf Hf O O Hf O O O O Hf Hf O O O Ag O O Ag Ag Lu Lu O Ag Lu O O Lu O O Lu O Ag O O Ag O Lu", "tags": "100111001101111001110010100101000110100000010100001100010110011111110101211221212111122111112222212112211222112221221111111122221112212212112222111111111111111111111111", "positions_angstrom": [[7.138, 4.533, 11.124], [4.109, 6.675, 7.427], [1.584, 4.051, 7.951], [9.894, 6.824, 17.098], [0.941, 7.724, 13.117], [1.539, 4.393, 11.195], [2.352, 7.379, 5.674], [8.678, 5.124, 7.568], [1.654, 0.232, 9.318], [8.823, 3.334, 9.64], [1.629, 8.667, 6.395], [2.024, 7.4, 11.957], [3.292, 0.102, 16.042], [2.03, 9.097, 9.448], [1.545, 2.315, 16.99], [1.655, 8.47, 8.021], [7.398, 9.168, 8.484], [1.202, 3.816, 16.584], [8.306, 7.087, 17.093], [2.535, 3.204, 11.743], [3.836, 0.393, 6.252], [2.869, 3.189, 7.483], [2.284, 4.588, 15.65], [0.127, 3.354, 7.786], [0.358, 9.546, 19.092], [7.943, 5.652, 6.204], [7.91, 9.407, 5.384], [3.5, 7.865, 12.396], [6.96, 10.434, 7.564], [3.645, 9.512, 9.761], [5.672, 6.67, 7.847], [6.789, 10.482, 5.943], [5.194, 10.15, 5.702], [1.463, 8.248, 10.656], [5.156, 9.742, 17.409], [5.534, 3.272, 6.609], [5.125, 7.634, 12.405], [0.074, 8.82, 5.907], [6.182, 8.06, 8.543], [6.534, 6.389, 6.516], [7.602, 4.289, 5.331], [2.514, 9.981, 6.0], [3.943, 3.288, 6.253], [3.951, 1.588, 10.226], [9.007, 8.393, 6.11], [4.814, 0.591, 16.43], [3.984, 0.674, 7.858], [2.973, 6.073, 6.421], [8.116, 2.613, 7.234], [3.692, 1.853, 5.499], [0.209, 4.219, 12.056], [1.622, 4.291, 9.57], [9.042, 3.619, 8.082], [3.614, 4.779, 5.599], [7.008, 1.477, 5.298], [6.601, 1.982, 10.476], [8.846, 6.849, 5.557], [1.27, 4.726, 17.967], [8.489, 2.42, 12.16], [8.65, 8.45, 7.708], [5.913, 5.393, 8.815], [3.251, 0.563, 9.253], [5.759, 9.093, 12.32], [7.774, 2.991, 10.838], [4.057, 2.784, 11.36], [5.815, 5.208, 10.445], [2.155, 5.855, 11.55], [4.638, 4.138, 10.731], [7.038, 2.917, 6.068], [7.545, 9.69, 9.962], [1.665, 5.462, 7.173], [4.691, 1.967, 12.593], [0.501, 6.015, 24.695], [5.57, 6.839, 13.771], [7.755, 0.121, 16.754], [8.142, 7.756, 22.686], [5.421, 0.761, 22.882], [0.69, 1.336, 13.988], [8.186, 2.504, 24.641], [3.983, 9.57, 21.096], [0.496, 2.515, 24.7], [5.495, 9.857, 19.519], [2.856, 7.674, 20.518], [0.116, 6.167, 18.925], [3.138, 8.923, 17.489], [0.494, 9.518, 24.702], [6.894, 4.256, 24.268], [8.206, 7.728, 20.543], [1.574, 9.546, 20.229], [6.518, 3.959, 19.34], [7.533, 10.13, 18.712], [10.059, 8.15, 19.322], [8.142, 4.254, 22.683], [8.186, 9.501, 24.647], [5.421, 4.261, 22.878], [1.644, 7.766, 24.273], [0.171, 0.763, 22.884], [2.613, 0.84, 20.66], [2.892, 7.772, 22.686], [9.472, 0.124, 15.972], [7.61, 8.4, 16.387], [8.142, 0.753, 22.688], [5.421, 7.764, 22.88], [8.965, 2.527, 20.95], [2.625, 4.231, 20.608], [0.169, 7.766, 22.886], [4.306, 2.511, 23.167], [6.892, 7.756, 24.271], [6.495, 8.662, 20.634], [6.271, 1.218, 20.125], [1.642, 0.766, 24.276], [8.191, 6.0, 24.641], [9.557, 2.51, 23.17], [4.954, 2.007, 17.194], [5.745, 2.509, 24.695], [2.937, 9.517, 24.646], [4.044, 2.559, 21.004], [10.256, 3.832, 15.832], [8.161, 4.408, 20.475], [8.293, 0.676, 20.405], [8.364, 3.901, 16.59], [9.1, 9.517, 21.163], [7.014, 6.0, 20.93], [5.064, 2.577, 19.123], [2.892, 4.264, 22.682], [2.942, 6.016, 24.636], [2.94, 2.519, 24.644], [9.559, 6.01, 23.169], [10.013, 0.412, 19.206], [4.29, 8.078, 19.061], [1.55, 2.546, 20.447], [9.555, 9.513, 23.173], [6.891, 0.756, 24.273], [7.68, 7.02, 18.624], [5.748, 6.009, 24.692], [4.309, 6.012, 23.164], [9.16, 4.589, 18.627], [0.171, 4.26, 22.884], [4.077, 6.081, 20.999], [1.204, 9.648, 17.668], [1.647, 4.263, 24.271], [4.305, 9.513, 23.171], [5.744, 9.509, 24.699], [2.892, 0.77, 22.689], [7.892, 2.117, 17.25], [0.688, 9.796, 13.369], [8.024, 3.526, 14.678], [6.112, 0.44, 15.452], [6.833, 4.997, 13.573], [1.348, 6.196, 14.545], [5.614, 6.038, 19.364], [5.901, 0.049, 10.854], [3.828, 4.304, 18.977], [2.82, 1.417, 13.58], [3.161, 5.757, 17.236], [3.529, 7.654, 16.11], [7.622, 5.843, 16.254], [0.984, 0.601, 16.007], [1.564, 5.953, 20.5], [5.505, 6.622, 11.154], [5.75, 7.338, 15.793], [5.215, 5.952, 17.251], [6.609, 1.978, 13.735], [2.066, 7.294, 18.468], [9.51, 5.99, 20.838], [10.385, 2.621, 18.795], [3.774, 0.697, 19.091], [9.887, 3.024, 13.537]]}, "structure_after_r2SCAN": {"cell_angstrom": [10.5, 10.5, 30.0], "elements": "O O Si O O Si O O O O Si Si O Si O O Si Si Si O Si O O O Si Si O O O O Si Si O O O O Si O O O O O Si O Si Si O Si O O O O Si O O O O O O O O Si O Si Si Si O O Si O O O O O Hf O O O O O O Hf Hf Hf Hf O Hf Hf O O O O O O O Hf O Hf O O O O O O Hf O Hf Hf O O Hf O Hf O O O O O Hf Hf Hf O O Hf O O O Hf O O O Hf Hf O O Hf O O O O Hf Hf O O O Ag O O Ag Ag Lu Lu O Ag Lu O O Lu O O Lu O Ag O O Ag O Lu", "tags": "100111001101111001110010100101000110100000010100001100010110011111110101211221212111122111112222212112211222112221221111111122221112212212112222111111111111111111111111", "positions_angstrom": [[7.185, 4.593, 11.119], [4.109, 6.675, 7.427], [1.584, 4.051, 7.951], [9.928, 6.996, 17.141], [0.972, 7.718, 13.114], [1.581, 4.407, 11.195], [2.352, 7.379, 5.674], [8.678, 5.124, 7.568], [1.643, 0.252, 9.307], [8.858, 3.358, 9.643], [1.629, 8.667, 6.395], [2.034, 7.422, 11.932], [3.321, 0.208, 16.033], [2.016, 9.12, 9.441], [1.564, 2.408, 17.031], [1.655, 8.47, 8.021], [7.398, 9.168, 8.484], [1.251, 3.902, 16.58], [8.346, 7.288, 17.106], [2.587, 3.243, 11.791], [3.836, 0.393, 6.252], [2.869, 3.189, 7.483], [2.366, 4.618, 15.636], [0.127, 3.354, 7.786], [0.436, 9.675, 19.106], [7.943, 5.652, 6.204], [7.91, 9.407, 5.384], [3.509, 7.91, 12.352], [6.96, 10.434, 7.564], [3.628, 9.533, 9.758], [5.672, 6.67, 7.847], [6.789, 10.482, 5.943], [5.194, 10.15, 5.702], [1.449, 8.276, 10.652], [5.198, 9.903, 17.414], [5.534, 3.272, 6.609], [5.128, 7.688, 12.368], [0.074, 8.82, 5.907], [6.182, 8.06, 8.543], [6.534, 6.389, 6.516], [7.602, 4.289, 5.331], [2.514, 9.981, 6.0], [3.943, 3.288, 6.253], [3.924, 1.64, 10.195], [9.007, 8.393, 6.11], [4.839, 0.723, 16.409], [3.984, 0.674, 7.858], [2.973, 6.073, 6.421], [8.116, 2.613, 7.234], [3.692, 1.853, 5.499], [0.254, 4.24, 12.063], [1.658, 4.259, 9.574], [9.042, 3.619, 8.082], [3.614, 4.779, 5.599], [7.008, 1.477, 5.298], [6.608, 2.077, 10.416], [8.846, 6.849, 5.557], [1.304, 4.861, 17.927], [8.496, 2.451, 12.154], [8.65, 8.45, 7.708], [5.913, 5.393, 8.815], [3.241, 0.58, 9.248], [5.777, 9.137, 12.286], [7.799, 3.044, 10.835], [4.085, 2.804, 11.352], [5.845, 5.235, 10.447], [2.187, 5.883, 11.506], [4.68, 4.166, 10.768], [7.038, 2.917, 6.068], [7.56, 9.713, 9.955], [1.665, 5.462, 7.173], [4.76, 1.922, 12.529], [0.615, 6.145, 24.695], [5.568, 6.923, 13.753], [7.781, 0.312, 16.707], [8.255, 7.886, 22.686], [5.535, 0.89, 22.881], [0.761, 1.351, 13.96], [8.3, 2.634, 24.64], [4.103, 9.689, 21.096], [0.61, 2.645, 24.7], [5.584, 10.023, 19.53], [2.97, 7.79, 20.515], [0.185, 6.292, 18.936], [3.222, 9.033, 17.505], [0.608, 9.647, 24.701], [7.008, 4.385, 24.268], [8.292, 7.914, 20.555], [1.691, 9.668, 20.203], [6.579, 4.099, 19.374], [7.61, 10.298, 18.637], [10.144, 8.268, 19.33], [8.256, 4.383, 22.682], [8.3, 9.631, 24.646], [5.535, 4.39, 22.878], [1.757, 7.896, 24.272], [0.285, 0.893, 22.884], [2.7, 0.978, 20.67], [3.005, 7.902, 22.685], [9.51, 0.329, 15.964], [7.664, 8.572, 16.337], [8.255, 0.882, 22.688], [5.535, 7.894, 22.88], [8.986, 2.633, 20.939], [2.718, 4.362, 20.616], [0.283, 7.895, 22.885], [4.42, 2.641, 23.167], [7.006, 7.886, 24.271], [6.853, 9.284, 20.821], [6.339, 1.393, 20.051], [1.755, 0.895, 24.275], [8.305, 6.13, 24.641], [9.671, 2.64, 23.169], [4.948, 2.144, 17.166], [5.859, 2.639, 24.695], [3.051, 9.647, 24.645], [4.135, 2.697, 20.999], [10.314, 3.926, 15.816], [8.223, 4.542, 20.488], [8.335, 0.715, 20.426], [8.425, 4.073, 16.563], [9.363, 9.638, 21.172], [7.084, 6.215, 20.889], [5.129, 2.713, 19.089], [3.006, 4.393, 22.682], [3.056, 6.145, 24.636], [3.053, 2.648, 24.644], [9.673, 6.139, 23.169], [10.079, 0.533, 19.211], [4.455, 8.195, 19.091], [1.641, 2.678, 20.456], [9.669, 9.642, 23.172], [7.004, 0.885, 24.272], [7.665, 7.291, 18.626], [5.862, 6.139, 24.692], [4.423, 6.142, 23.163], [9.197, 4.758, 18.631], [0.285, 4.39, 22.884], [4.173, 6.196, 20.998], [1.27, 9.75, 17.671], [1.76, 4.393, 24.27], [4.418, 9.643, 23.17], [5.858, 9.638, 24.698], [3.006, 0.899, 22.688], [7.844, 2.325, 17.195], [0.711, 9.796, 13.366], [8.091, 3.691, 14.646], [6.116, 0.584, 15.413], [6.876, 5.168, 13.546], [1.428, 6.176, 14.489], [5.673, 6.116, 19.309], [5.947, 0.138, 10.856], [3.887, 4.448, 18.96], [2.893, 1.247, 13.49], [3.217, 5.856, 17.187], [3.613, 7.773, 16.126], [7.672, 6.016, 16.296], [1.042, 0.702, 16.009], [1.651, 6.075, 20.504], [5.527, 6.655, 11.146], [5.824, 7.434, 15.766], [5.269, 6.018, 17.205], [6.462, 2.393, 13.829], [2.203, 7.405, 18.491], [9.586, 6.128, 20.845], [10.408, 2.756, 18.849], [3.875, 0.833, 19.117], [9.923, 3.024, 13.516]]}, "run_times": ["melt and quench of 2 cells with the learned potential PET-MAD, 64 runs (168 atoms): 2,308 to 5,326 s each on 4 vCPUs (AMD EPYC, Intel Xeon).", "r²SCAN relaxation, 125 runs (168 atoms): 147 to 1,434 s each on 16 vCPUs (AMD EPYC, Intel Xeon).", "HSE06 single point, 4 runs (168 atoms): 546 to 1,213 s each on 16 vCPUs (AMD EPYC, Intel Xeon)."]}